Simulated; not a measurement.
{"formula": "Sr2AgAu6Ga", "space_group": "C2/m", "property": "optical response and colour of a metal", "method": {"name": "r²SCAN", "program": "dft", "known_error": "In our tests on 21 metals, its reflectance near 633 nm missed the measured one by 4 percentage points in the median, but by 19 to 28 in copper, TiN and AuAl₂, and in an earlier test by 38 in VN."}, "notes": ["The spectrum is that of independent particles, without local fields or spin–orbit coupling. The free electrons' damping isn't calculated, but taken as 0.1 eV. The transitions between bands are smeared by 0.1 eV, and their lifetimes, which would smooth peaks and dips, are left out.", "A reflectance is a flat surface's at normal incidence, and the colour is that of its mirror reflection in daylight. They and ε are means over polarisations. The film is free-standing and has that mean ε, and the sunlight is AM1.5G. The sphere is far smaller than the wavelength, and a value for a range is a mean over photon energy.", "r²SCAN puts the filled d bands of Au too high, so any transitions from them begin too low, in a true metal by some tenths of an eV.", "The lowest plasmon is taken as the first energy at which ε₁ rises through zero with an ε₂ under 2, or under 5 if that zero is sharp."], "structure": {"cell": {"a": 12.663, "b": 5.506, "c": 9.093, "beta": 131.75}, "sites": [["Sr", "4i", 0.264, 0, 0.8105], ["Ag", "2a", 0, 0, 0], ["Au", "4i", 0.2497, 0, 0.3916], ["Au", "8j", -0.0026, 0.2485, 0.7354], ["Ga", "2d", 0, 0.5, 0.5]], "relaxed_in": "r²SCAN", "starting_structure": "a calculated one from the Alexandria database"}, "values": {"unscreened_plasma_energy_of_free_electrons_eV": 4.18, "least_unscreened_plasma_energy_over_polarisations_eV": 3.28, "polarisation_of_plasmon_and_onset": "in the direction in which the crystal conducts best", "lowest_plasmon_eV": null, "interband_onset_eV": null, "reflectance_percent": {"450 nm": 59, "550 nm": 63, "633 nm": 63, "650 nm": 63}, "permittivity_at_633_nm": {"ε1": -8.7, "ε2": 17}, "interband_ε2": {"0.5 eV": 75, "0.75 eV": 37, "1 eV": 26, "1.25 eV": 25, "1.5 eV": 20, "2 eV": 16, "3 eV": 5.9, "5 eV": 4.5}, "plasmonic_quality_−ε1/ε2_at_633_nm": 0.5, "colour_CIELAB": {"L*": 83, "a*": -2, "b*": 4, "C*": 4}, "sunlight_absorbed_by_an_opaque_piece_percent": 36, "daylight_through_a_10_nm_film_percent": 30, "width_of_hyperbolic_range_eV": 0.0, "absorption_of_a_small_sphere_in_water_um2_per_um3": {"400 to 700 nm": 28, "700 to 1350 nm": 5.5}, "mean_interband_ε2_from_800_to_2500_nm": 33}, "ground_state": {"method": "r²SCAN", "program": "dft", "energy_above_hull_meV_per_atom": 84, "magnetic_order": "none"}, "notes_on_the_results": {"notes": ["The free electrons' plasma energy is 4.18 eV (4.8 along b, 4.4 at 23° from c and 3.3 at 65° from a). The plasmon is given for light polarised in the direction in which the crystal conducts best. That polarisation's ε₁ first rises through zero at 7.54 eV, but with an ε₂ of 2.2 that is too damped to count as a plasmon. With such a loss a zero counts only if its width is under a fifth of its energy, and this one's width is more than that energy. That polarisation has no plasmon up to 22 eV.", "For light polarised in the direction in which the crystal conducts best, the ε₂ of the transitions between bands is already over 1 at 0.3 eV, the lowest energy that is looked at, so no onset is given.", "At 633 nm, depending on the polarisation, the reflectance runs from 62 to 65%, a contrast of 3 points.", "The absorption of a small sphere of it in water has no strong, clear peak between 0.5 and 5 eV, but rises to 82 μm² per μm³ by 5 eV. The sphere's plasmon needs ε₁ near −3.5 and a small ε₂.", "From 6.64 eV to 7.53 eV, ε₁ is negative for one polarisation and positive for another, and that is the widest of several such stretches. But to count as hyperbolic it has to be larger in size than ε₂ in both, and no such range is 0.05 eV wide. Within that stretch it comes nearest at 7.19 eV, where ε is −0.13 + 2.3i along b and 0.14 + 2.6i at 23° from a."]}, "run_times": {"this_property": ["r²SCAN single point with independent-particle optics (10 atoms, 256 k-points, 128-point k-mesh for the optics, 161 bands, k·p interpolation between the k-points): 79 s on 16 vCPUs (Intel Xeon)."]}}